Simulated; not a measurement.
{"formula": "NpTe2Br2", "space_group": "C2/m", "property": "Mössbauer parameters", "of": {"nucleus": "237Np"}, "method": {"name": "r²SCAN+rVV10", "program": "dft", "known_error": "In our tests its isomer shifts missed 6 measured ones by 6 mm/s on average, of a range of 92."}, "notes": ["The parameters are for atoms at rest. They are calculated with harder PAW data than usual. Velocities are for the γ ray of 59.54 keV. The coupling is eQVzz, for the ground level's tabulated quadrupole moment Q of +3886 mb (Stone, IAEA, INDC(NDS)-0833, 2021).", "The isomer shift is against NpAl₂, from the density at the nucleus by a straight line that is fitted to the measured shifts of 6 sites. So few sites, of which only one is in a metal, make the known error itself unsure. The one of Np(VI) was missed by 16 mm/s when it was left out of the fit. We haven't compared this nucleus's calculated couplings with measured ones.", "Spin–orbit coupling is left out, which can move the gradients at and beside Np and Te. In our tests it moved some heavy elements' by next to nothing, and Bi's in Bi₂Se₃ by over half.", "The gradients are those of the magnetic state, whose order, uneven filling of the orbitals or slight distortion can give a site a gradient or an asymmetry that the structure's symmetry forbids.", "The remaining notes are on the crystal's structure and ground state.", "A partly filled 5f shell has several states in r²SCAN, and a calculation can end in one that is up to 0.1 eV per atom above the lowest, with another gap and another ranking of the magnetic orders.", "The ground state's moments on neptunium are the spins alone, without the orbital moments that spin–orbit coupling brings. The real moments on neptunium, and their order, may be quite different, or they may vanish.", "r²SCAN puts the filled 5f levels of neptunium too high and the empty ones too low, so the real gap may be much wider than r²SCAN's, as it was by 1.5 to 2 eV in our tests of three dioxides.", "r²SCAN+rVV10 can choose the wrong magnetic order, or give one to a crystal that really has none."], "caution": "The crystal's structure or ground state is in some doubt; see the notes after the results.", "values": {"sites": {"Np": {"isomer_shift_mm_per_s": 19, "quadrupole_coupling_mm_per_s": null}}}, "structure": {"cell": {"a": 7.204, "b": 14.483, "c": 7.317, "beta": 114.9}, "sites": [["Np", "4g", 0, 0.1555, 0], ["Te", "4i", 0.1326, 0, 0.348], ["Te", "4i", 0.3532, 0, 0.1304], ["Br", "8j", 0.2147, 0.2115, 0.7496]], "relaxed_in": "r²SCAN+rVV10", "starting_structure": "a calculated one from the Alexandria database"}, "ground_state": {"method": "r²SCAN+rVV10", "program": "dft", "energy_above_hull_meV_per_atom": 113, "magnetic_order": "antiferromagnetic"}, "notes_on_the_results": {"notes": ["At Np the calculation gives a quadrupole coupling eQVzz of +11.05 mm/s, from Vzz = +5.65 at 49° to its shortest bond (to Br) and η = 0.52, with Vzz in 10²¹ V/m².", "No quadrupole coupling is given as a value, since the f shell may be partly filled, and this calculation can't be relied on for which of its orbitals are filled.", "No hyperfine field is given, since at Np it usually comes mostly from the 5f electrons' orbital moment, which needs spin–orbit coupling.", "The remaining notes are on the crystal's structure and ground state.", "A distortion to a lower symmetry strains the crystal by up to 0.3% and shifts atoms by up to 0.05 Å, which is averaged out in the structure that is given."]}, "run_times": {"this_property": ["r²SCAN+rVV10 single point with electric field gradients (20 atoms, 160 k-points, spin-polarised, 800 eV cutoff): 87 min on 32 vCPUs (AMD EPYC)."]}}